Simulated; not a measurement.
{"material": "amorphous Ti₀.₆Ca₀.₄O₁.₆ on monolayer MoS₂", "family": "amorphous insulators on monolayer channels", "design": {"channel": "MoS2", "host": "Ti", "guest": "Ca", "share": 0.4, "nitrogen": 0}, "what": "one cell of amorphous Ti₀.₆Ca₀.₄O₁.₆", "formula": "Ca16Ti24O64", "method": "Quenched from the melt with the learned potential PET-MAD, which also gave the vibrations, and relaxed with its cell in r²SCAN (our DFT code). The gap with vibrations is from one snapshot, so its difference from the gap at rest is noisy. A gap is at Γ. It passes over one filled level for every 20 anions, and up to as many empty ones that are spread over fewer than ten atoms. The optical permittivity is from r²SCAN in VASP.", "check_against_measurements": {"summary": "This method failed its check, against 20 barriers for holes by photoemission on MoS₂ and WS₂ of one or more layers. A change of insulator was 1.31 eV off (root mean square), where 0.5 was allowed and predicting no change gives 1.28. The values were 1.0 eV off, and the worst, one each of TiO₂ and ZnO, 2.5 eV. Three changes of channel on silica were 0.95 eV off, against 0.57. Six conduction edges by internal photoemission were from 0.4 eV too low to 1.4 eV too high. These figures are from before hydrogen was tethered to the anions in the melt. The channel's gap, which the barrier for electrons subtracts, is unchecked, as are the density, the permittivity and the bonds.", "properties": {}}, "caveats": ["By our own rule, a cell is partly crystallised if its cations' strongest Bragg peak is over half a perfect crystal's. Glassy ones have 0.15 to 0.4 of it, and some lie between.", "The hybrid's gaps of these glasses can miss those of real films by about 2 eV either way. Silica's is 9.9 eV against a measured 8.9 (Afanas'ev and Stesmans, 2000)."], "quench_ps": 14.4, "partly_crystallised": false, "density_g_cm3": 3.229, "optical_permittivity_zz": 3.857, "gap_ev": {"r2scan": 3.631, "hse06": 4.868, "dielectric_dependent_pbe0": 5.73, "dielectric_dependent_pbe0_with_vibrations": 5.415}, "cations": {"Ca": {"anions_around": 5.875, "median_bond_angstrom": 2.364}, "Ti": {"anions_around": 5.25, "median_bond_angstrom": 1.921}}, "largest_force_left_ev_angstrom": 0.049, "structure_from_learned_potential": {"lattice_angstrom": [[11.303, 0.0, 0.0], [0.0, 11.303, 0.0], [0.0, 0.0, 11.303]], "sites_fractional": [["O", 0.3678, 0.7621, 0.2459], ["O", 0.4693, 0.376, 0.8579], ["Ti", 0.087, 0.9458, 0.9757], ["O", 0.1108, 0.0734, 0.0878], ["Ca", 0.9585, 0.1598, 0.1931], ["Ti", 0.3601, 0.9464, 0.8259], ["O", 0.4375, 0.7198, 0.4737], ["O", 0.7442, 0.3315, 0.1686], ["Ti", 0.622, 0.6887, 0.1462], ["O", 0.2535, 0.5101, 0.8684], ["O", 0.6692, 0.7436, 0.5593], ["Ti", 0.8916, 0.267, 0.7742], ["Ti", 0.782, 0.0928, 0.9798], ["O", 0.0353, 0.3218, 0.7802], ["O", 0.2875, 0.3407, 0.6622], ["Ti", 0.4736, 0.2272, 0.9468], ["Ca", 0.1569, 0.6852, 0.8821], ["O", 0.6266, 0.9899, 0.6459], ["Ti", 0.3535, 0.792, 0.0704], ["O", 0.0514, 0.8827, 0.8112], ["Ti", 0.2389, 0.2825, 0.5193], ["Ti", 0.2719, 0.1144, 0.0413], ["Ca", 0.9163, 0.6987, 0.1125], ["Ca", 0.1861, 0.197, 0.7756], ["O", 0.7035, 0.2122, 0.7182], ["Ti", 0.1481, 0.4436, 0.3042], ["O", 0.6617, 0.4657, 0.9982], ["O", 0.8148, 0.4102, 0.8258], ["Ti", 0.7168, 0.32, 0.5801], ["O", 0.0629, 0.5783, 0.2327], ["O", 0.933, 0.0025, 0.955], ["Ti", 0.468, 0.8333, 0.3698], ["O", 0.3567, 0.9431, 0.4135], ["Ca", 0.9472, 0.1282, 0.5109], ["O", 0.7358, 0.7587, 0.0462], ["O", 0.6035, 0.784, 0.2682], ["Ti", 0.6066, 0.432, 0.153], ["Ca", 0.7178, 0.579, 0.4632], ["O", 0.6317, 0.1651, 0.9358], ["O", 0.7659, 0.3826, 0.4146], ["O", 0.9048, 0.4958, 0.0539], ["Ca", 0.5017, 0.756, 0.6763], ["Ca", 0.0187, 0.4621, 0.6257], ["O", 0.219, 0.0305, 0.8858], ["Ca", 0.8812, 0.4545, 0.2557], ["O", 0.1506, 0.1651, 0.5673], ["O", 0.7794, 0.0626, 0.1261], ["Ca", 0.4197, 0.5563, 0.3348], ["O", 0.7119, 0.5694, 0.2252], ["O", 0.5954, 0.9327, 0.4323], ["O", 0.887, 0.8226, 0.2662], ["O", 0.6532, 0.4577, 0.6111], ["Ti", 0.8089, 0.3941, 0.9906], ["Ti", 0.6104, 0.0857, 0.7771], ["O", 0.4251, 0.0783, 0.9943], ["O", 0.8463, 0.8432, 0.683], ["O", 0.9302, 0.098, 0.726], ["O", 0.4396, 0.5712, 0.7092], ["O", 0.738, 0.9685, 0.8666], ["Ti", 0.4298, 0.254, 0.266], ["O", 0.5169, 0.7848, 0.0373], ["O", 0.8124, 0.156, 0.3422], ["O", 0.2912, 0.2536, 0.9583], ["Ti", 0.9585, 0.7286, 0.622], ["Ca", 0.6269, 0.5063, 0.802], ["O", 0.9008, 0.609, 0.5355], ["O", 0.0613, 0.6447, 0.7072], ["O", 0.6272, 0.22, 0.4897], ["O", 0.2932, 0.4116, 0.2435], ["O", 0.1338, 0.8236, 0.3107], ["Ti", 0.6378, 0.824, 0.9201], ["O", 0.8699, 0.2322, 0.9568], ["Ca", 0.4825, 0.0809, 0.5088], ["Ca", 0.3331, 0.4583, 0.0464], ["O", 0.5, 0.5654, 0.142], ["Ca", 0.221, 0.0048, 0.2788], ["O", 0.5526, 0.1555, 0.2815], ["Ca", 0.7272, 0.9574, 0.2828], ["O", 0.2531, 0.6582, 0.0862], ["O", 0.0654, 0.8014, 0.0327], ["O", 0.0448, 0.8221, 0.5228], ["Ti", 0.9103, 0.9532, 0.7913], ["O", 0.0308, 0.0349, 0.3445], ["O", 0.2333, 0.6056, 0.3725], ["Ti", 0.1903, 0.6898, 0.2456], ["O", 0.0429, 0.3359, 0.2555], ["O", 0.8832, 0.3064, 0.6069], ["O", 0.6405, 0.7084, 0.822], ["O", 0.4866, 0.3137, 0.0944], ["Ti", 0.3575, 0.453, 0.7662], ["O", 0.1394, 0.4007, 0.4662], ["O", 0.3612, 0.2332, 0.4224], ["Ca", 0.2439, 0.8025, 0.5174], ["O", 0.3114, 0.165, 0.194], ["O", 0.2805, 0.9287, 0.0978], ["Ti", 0.7149, 0.8907, 0.5524], ["O", 0.5405, 0.3869, 0.3043], ["O", 0.4576, 0.1332, 0.7717], ["O", 0.3186, 0.8068, 0.901], ["Ti", 0.6913, 0.2537, 0.3369], ["O", 0.8435, 0.9432, 0.4644], ["O", 0.5227, 0.9179, 0.8396], ["Ti", 0.9821, 0.8841, 0.3739], ["O", 0.3409, 0.8998, 0.6779]]}, "structure_after_r2scan": {"lattice_angstrom": [[11.386, -0.331, 0.111], [-0.331, 11.04, -0.078], [0.111, -0.078, 11.522]], "sites_fractional": [["O", 0.3643, 0.7561, 0.2537], ["O", 0.4736, 0.3695, 0.8578], ["Ti", 0.0695, 0.9449, 0.9544], ["O", 0.1053, 0.0596, 0.078], ["Ca", 0.964, 0.1466, 0.1916], ["Ti", 0.3611, 0.9459, 0.829], ["O", 0.4341, 0.7166, 0.4794], ["O", 0.7376, 0.3303, 0.1713], ["Ti", 0.6173, 0.6935, 0.145], ["O", 0.2612, 0.5008, 0.876], ["O", 0.6645, 0.7435, 0.5485], ["Ti", 0.8943, 0.2799, 0.763], ["Ti", 0.7757, 0.0995, 0.9765], ["O", 0.0407, 0.3354, 0.7694], ["O", 0.2926, 0.3329, 0.6649], ["Ti", 0.4693, 0.2289, 0.9534], ["Ca", 0.1627, 0.6705, 0.8864], ["O", 0.6254, 0.9837, 0.6476], ["Ti", 0.3501, 0.7926, 0.0759], ["O", 0.0218, 0.8759, 0.7908], ["Ti", 0.2424, 0.2736, 0.5235], ["Ti", 0.2667, 0.1014, 0.0463], ["Ca", 0.9054, 0.7068, 0.1094], ["Ca", 0.1748, 0.1937, 0.7773], ["O", 0.7035, 0.2159, 0.7153], ["Ti", 0.1453, 0.4369, 0.314], ["O", 0.6656, 0.461, 0.995], ["O", 0.8253, 0.4276, 0.8199], ["Ti", 0.719, 0.3174, 0.5776], ["O", 0.0634, 0.5674, 0.2466], ["O", 0.9268, 0.0143, 0.9406], ["Ti", 0.4654, 0.8328, 0.3778], ["O", 0.3555, 0.9367, 0.4273], ["Ca", 0.9544, 0.1419, 0.5011], ["O", 0.7318, 0.7716, 0.0445], ["O", 0.5974, 0.7838, 0.2697], ["Ti", 0.6136, 0.4351, 0.1524], ["Ca", 0.7405, 0.5813, 0.4788], ["O", 0.6259, 0.163, 0.9333], ["O", 0.7709, 0.3883, 0.4105], ["O", 0.9119, 0.5046, 0.0486], ["Ca", 0.5069, 0.7584, 0.6773], ["Ca", 0.0343, 0.4801, 0.6217], ["O", 0.2101, 0.0195, 0.8803], ["Ca", 0.8869, 0.4519, 0.2444], ["O", 0.152, 0.1517, 0.5722], ["O", 0.7787, 0.0619, 0.1187], ["Ca", 0.4184, 0.5567, 0.3362], ["O", 0.7172, 0.5753, 0.2081], ["O", 0.5951, 0.938, 0.4336], ["O", 0.8843, 0.8251, 0.2676], ["O", 0.6603, 0.4558, 0.6132], ["Ti", 0.8132, 0.4039, 0.9774], ["Ti", 0.6046, 0.0829, 0.7766], ["O", 0.4144, 0.0691, 0.9783], ["O", 0.8377, 0.8552, 0.6689], ["O", 0.9302, 0.1108, 0.7168], ["O", 0.4476, 0.5663, 0.7143], ["O", 0.7331, 0.9724, 0.8618], ["Ti", 0.434, 0.2488, 0.2682], ["O", 0.5136, 0.7819, 0.0393], ["O", 0.8113, 0.1584, 0.3348], ["O", 0.2924, 0.2481, 0.9646], ["Ti", 0.9805, 0.7554, 0.6426], ["Ca", 0.6326, 0.505, 0.8005], ["O", 0.9076, 0.6245, 0.5751], ["O", 0.1079, 0.6696, 0.6888], ["O", 0.6263, 0.2176, 0.4854], ["O", 0.2871, 0.4137, 0.248], ["O", 0.126, 0.8194, 0.3085], ["Ti", 0.6329, 0.8251, 0.9223], ["O", 0.8658, 0.2427, 0.9432], ["Ca", 0.4786, 0.0759, 0.5262], ["Ca", 0.3293, 0.4525, 0.0543], ["O", 0.5003, 0.5622, 0.142], ["Ca", 0.232, 0.0039, 0.2971], ["O", 0.5506, 0.1514, 0.2769], ["Ca", 0.7275, 0.9583, 0.2817], ["O", 0.2443, 0.6565, 0.0939], ["O", 0.0547, 0.7972, 0.0092], ["O", 0.0471, 0.839, 0.5231], ["Ti", 0.8917, 0.9643, 0.7796], ["O", 0.038, 0.0402, 0.3421], ["O", 0.2285, 0.603, 0.3872], ["Ti", 0.1933, 0.6862, 0.2579], ["O", 0.0363, 0.3259, 0.2618], ["O", 0.8861, 0.3177, 0.6013], ["O", 0.6404, 0.7097, 0.8224], ["O", 0.4854, 0.3103, 0.0964], ["Ti", 0.3631, 0.4453, 0.7726], ["O", 0.1406, 0.3842, 0.4723], ["O", 0.3586, 0.2224, 0.4215], ["Ca", 0.2416, 0.7796, 0.538], ["O", 0.3086, 0.1636, 0.1912], ["O", 0.2896, 0.9313, 0.1166], ["Ti", 0.7152, 0.895, 0.5468], ["O", 0.5392, 0.3888, 0.3024], ["O", 0.4548, 0.1187, 0.7578], ["O", 0.3163, 0.8066, 0.9146], ["Ti", 0.6932, 0.2547, 0.3339], ["O", 0.8453, 0.952, 0.4587], ["O", 0.5211, 0.9144, 0.8414], ["Ti", 0.9816, 0.8875, 0.3747], ["O", 0.3431, 0.8861, 0.6866]]}, "run_times": ["r²SCAN and HSE06 on the channel in our DFT code, 2 runs (3 to 12 atoms): 8 to 30 s each on 16 vCPUs (AMD EPYC, Intel Xeon).", "melt, quench and vibrations of the glass with PET-MAD, 6 runs (104 atoms): 1,650 to 1,858 s each on 4 vCPUs (AMD EPYC).", "r²SCAN relaxation of the glass in our DFT code, 6 runs (104 atoms): 216 to 1,390 s each on 16 vCPUs (AMD EPYC, Intel Xeon).", "levels of the glass in our DFT code, once with HSE06 and twice with dielectric-dependent PBE0, 6 runs (104 atoms): 281 to 527 s each on 16 vCPUs (AMD EPYC, Intel Xeon).", "melt and quench of the film with PET-MAD, 16 runs (129 atoms): 1,978 to 2,831 s each on 4 vCPUs (AMD EPYC).", "relaxation of the sheet on the film with PET-MAD and D3, 16 runs (165 atoms): 422 to 698 s each on 4 vCPUs (AMD EPYC).", "r²SCAN+rVV10 relaxation of the stack in our DFT code, 15 runs (165 atoms): 76 to 164 s each on 16 vCPUs (AMD EPYC, Intel Xeon).", "r²SCAN+rVV10 relaxation of the stack in our DFT code, with no result as it stopped with an error, 2 runs: 243 to 334 s each on 16 vCPUs (AMD EPYC)."]}